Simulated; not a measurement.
{"formula": "LiMnPaSe4", "space_group": "Imma", "property": "refractive index and optical absorption", "method": {"name": "r²SCAN+rVV10 by independent particles, moved to HSE06's gap, without excitons, local fields, phonons or spin–orbit coupling", "program": "dft", "known_error": "We have no test on magnets, and in our tests on 54 other crystals with direct gaps over 1.2 eV, it missed the refractive index measured below the gap by 3% on average."}, "notes": ["The onsets share the error of HSE06's gap. In our tests on eight chalcogenides of divalent manganese, HSE06 missed the measured gap by 0.3 eV on average, and was about 1 eV too narrow in the one oxide.", "The remaining notes are on the crystal's structure and ground state.", "Few compounds of Pa have been made, so a missing competing phase is likelier than usual.", "Without a U, the gap in r²SCAN+rVV10 of a compound with moments on an open d shell can be several times too narrow.", "With spin–orbit coupling a gap in r²SCAN+rVV10 is usually too narrow, so it needn't be nearer the real one than the gap without.", "r²SCAN+rVV10 can choose the wrong magnetic order, or give one to a crystal that really has none."], "caution": "Some of these results are doubtful; see the notes after them.", "values": {"refractive_index_at_long_wavelengths": 2.65, "electronic_permittivity": 7.04, "refractive_index_at_589_nm": 3.28, "refractive_index_at_589_nm_by_polarisation": {"along a": 3.1, "along b": 3.42, "along c": 3.34}, "birefringence_at_long_wavelengths": 0.161, "birefringence_at_589_nm": 0.312, "abbe_number": null, "onset_of_direct_absorption_at_1_per_μm_eV": 1.96, "onset_above_band_gap_eV": 0.2, "onset_of_direct_absorption_at_10_per_μm_eV": 2.23, "direct_absorption_at_589_nm_per_μm": 7.4, "efficiency_of_an_ideal_solar_cell_0.5_μm_thick_by_direct_absorption_percent": 21.7}, "structure": {"cell": {"a": 7.843, "b": 8.477, "c": 10.506}, "sites": [["Li", "4e", 0, 0.25, 0.6604], ["Mn", "4c", 0.25, 0.25, 0.25], ["Pa", "4a", 0, 0, 0], ["Se", "8h", 0, 0.0345, 0.2575], ["Se", "8i", 0.2349, 0.25, 0.9891]], "relaxed_in": "r²SCAN+rVV10", "starting_structure": "a calculated one from the Alexandria database"}, "ground_state": {"method": "r²SCAN+rVV10", "program": "dft", "energy_above_hull_meV_per_atom": 28, "magnetic_order": "antiferromagnetic"}, "notes_on_the_results": {"notes": ["Every transition is moved up by 0.97 eV, which makes the least direct gap 1.75 eV, as in HSE06. That is also its band gap.", "The transition across r²SCAN+rVV10's least direct gap is forbidden or nearly so: its Kane energy 2|p|²/m is under 0.01 eV. The first transition at that point whose mean Kane energy is 1 eV or more lies 2.32 eV higher.", "The polarisations' onsets lie close together: their spread, from where one reaches 1 per μm to where all do, is 0.06 eV.", "Up to 9 eV, the mean ε₂, smoothed by 0.1 eV, has peaks of 4.1 at 2.4 eV, 8.5 at 4.7 eV and 6.9 at 6.8 eV.", "Light of 589 nm lies above the direct gap, so the index there is the real part of a complex one, which we haven't tested and which can change fast with the wavelength. The mean index doesn't rise from 656 nm to 486, where it is 3.06 and 2.77, so it has no Abbe number.", "Sunlight (AM1.5G) offers 20.9 mA/cm² above the band gap of 1.75 eV, of which a film 500 nm thick on a mirror, with no reflection at its front, absorbs 16.3. With only the radiative loss of a perfect absorber with that gap, a film's efficiency would be 21.7%. That is as uncertain as the absorption near the edge.", "The shift exceeds the gap that it corrects, so the strength of the absorption near the edge is uncertain. Where that absorption is strong, the index is uncertain too, even at long wavelengths. In a magnet one shift for all transitions is crude, and those within an ion's own shell, which colour many such crystals, are missing. If p, d or f levels of Pa form a band edge, spin–orbit coupling mixes them, which can brighten a weak or forbidden transition, though not one that parity forbids. r²SCAN+rVV10 misplaces the f levels of Pa, so the transitions from or to them are unreliable.", "Spin–orbit coupling, which is left out, narrows the band gap by an estimated 0.17 eV, and may move the onsets by as much. The absorption at 589 nm could then be much stronger.", "The remaining notes are on the crystal's structure and ground state.", "The ground state's band edges weren't searched for again with spin–orbit coupling, so its gap with that may be too wide."]}, "run_times": {"this_property": ["HSE06 single point with band energies (28 atoms, 18 k-points, bands at 6 k-points, spin-polarised): 19 min on 32 vCPUs (Intel Xeon).", "r²SCAN+rVV10 single point with independent-particle optics, 2 runs (28 atoms, 64 k-points, spin-polarised): 90 s (1 k-point for the optics, 110 empty bands) and 63 min (195 empty bands, k·p interpolation between the k-points) on 16 vCPUs (Intel Xeon).", "Together these used 27 vCPU-hours."]}}